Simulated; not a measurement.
{"formula": "Mg2Te2O7", "space_group": "Cm", "property": "elastic stiffness", "method": {"name": "r²SCAN, from the stresses under strains of about 1% with the atoms relaxed, at 0 K", "program": "dft", "known_error": "In our tests of r²SCAN on semiconductors and insulators without moments, the bulk modulus was typically 6% from the measured one (167 crystals), and the shear modulus 4%, mostly too high (57)."}, "notes": ["The constants are the independent ones, in Voigt's notation, with x along a and y in the plane of a and b.", "The values leave out spin–orbit coupling.", "The remaining notes are on the crystal's structure and ground state.", "The gap in r²SCAN is typically 20 to 30% too narrow, by our tests."], "values": {"bulk_modulus_GPa": null, "shear_modulus_GPa": null, "young_modulus_GPa": null, "poisson_ratio": null, "elastically_stable": false, "elastic_constants_GPa": {"C11": 202, "C12": 52.9, "C13": 54.8, "C22": 115, "C23": 32.7, "C33": 135, "C44": -2.3, "C55": 47.3, "C66": 33.0, "C15": 2.9, "C25": 15.0, "C35": -2.2, "C46": 21.1}, "density_g_per_cm3": 4.76}, "structure": {"cell": {"a": 6.773, "b": 8.132, "c": 5.298, "beta": 96.07}, "sites": [["Mg", "4b", 0, 0.1984, 0], ["Te", "2a", 0.2654, 0, 0.567], ["Te", "2a", 0.7218, 0, 0.371], ["O", "2a", 0.0524, 0, 0.3054], ["O", "2a", 0.0801, 0, 0.8094], ["O", "2a", 0.4293, 0, 0.2801], ["O", "4b", 0.2349, 0.3285, 0.1356], ["O", "4b", 0.386, 0.1922, 0.6793]], "relaxed_in": "r²SCAN", "starting_structure": "a calculated one from the Alexandria database"}, "ground_state": {"method": "r²SCAN", "program": "dft", "energy_above_hull_meV_per_atom": 59, "magnetic_order": "none"}, "notes_on_the_results": {"notes": ["The crystal is mechanically unstable, and has no moduli: a strain in the proportions ε₄ = 1, ε₆ = −0.5 lowers its energy."]}, "run_times": {"this_property": ["r²SCAN relaxation in a fixed cell for the elastic constants, 9 runs (11 atoms, 144 k-points): from 9 s (4 steps) to 47 s (7 steps) on 16 vCPUs (Intel Xeon), summing to 4.0 min."]}}